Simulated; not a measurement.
{"formula": "GdAlO3", "space_group": "Pnma", "property": "permittivity and refractive index", "units": {}, "notes": ["The starting structure is a measured one from the Crystallography Open Database, with 20 atoms in the primitive cell.", "Each ground state has the lowest of a few collinear magnetic orders, which needn't be the real crystal's.", "A method without structure_from relaxed the crystal itself. Its time sums all of its runs on this crystal, with any search of magnetic orders. A method with structure_from starts from that ground state, whose runs its time leaves out, and so does one with relaxed_again_from, which then relaxes the crystal by its own method. Runs on elements and free atoms, which many crystals share, are mostly left out too. Machines differ, so like runs' times can differ severalfold. K-points are counted before symmetry."], "calculated": {"the local density approximation": [{"method": "LDA", "program": "our DFT code", "structure_from": "LDA", "calculation": "the dielectric response", "magnetic_order_of_its_ground_state": "antiferromagnetic", "qualified_as": {"refractive index": "of the electrons alone, at long wavelengths", "birefringence": "of the electrons alone, at long wavelengths; in size"}, "values": {"static permittivity": 19.1, "electronic permittivity": 4.58, "refractive index": 2.14, "birefringence": 0.0346}, "details": {"static permittivity": "a mean over directions, with 19.5 along a, 18.3 along b and 19.6 along c of the calculated Pnma cell", "electronic permittivity": "a mean over directions, with 4.59 along a, 4.51 along b and 4.66 along c of the calculated Pnma cell", "refractive index": "a mean over directions, with 2.14 along a, 2.12 along b and 2.16 along c of the calculated Pnma cell"}, "vCPU_hours": 1.9, "longest_run": "Our DFT code, LDA DFPT Γ-point phonons, permittivity and Born charges with their ground state (20 atoms, 54 k-points, 96-point k-mesh for the field's response in a reduced basis, spin-polarised): 7.1 min on 16 vCPUs (Intel Xeon)"}], "GGAs": [{"method": "BLYP", "program": "our DFT code", "structure_from": "BLYP", "calculation": "the dielectric response", "magnetic_order_of_its_ground_state": "antiferromagnetic", "qualified_as": {"refractive index": "of the electrons alone, at long wavelengths", "birefringence": "of the electrons alone, at long wavelengths; in size"}, "values": {"static permittivity": 22.6, "electronic permittivity": 4.41, "refractive index": 2.1, "birefringence": 0.0303}, "details": {"static permittivity": "a mean over directions, with 22.3 along a, 22.1 along b and 23.3 along c of the calculated Pnma cell", "electronic permittivity": "a mean over directions, with 4.41 along a, 4.34 along b and 4.47 along c of the calculated Pnma cell", "refractive index": "a mean over directions, with 2.1 along a, 2.08 along b and 2.11 along c of the calculated Pnma cell"}, "vCPU_hours": 3.7, "longest_run": "Our DFT code, BLYP DFPT Γ-point phonons, permittivity and Born charges with their ground state (20 atoms, 36 k-points, 144-point k-mesh for the field's response in a reduced basis, spin-polarised): 14 min on 16 vCPUs (Intel Xeon)"}, {"method": "PBE", "program": "our DFT code", "structure_from": "PBE", "calculation": "the dielectric response", "magnetic_order_of_its_ground_state": "antiferromagnetic", "qualified_as": {"refractive index": "of the electrons alone, at long wavelengths", "birefringence": "of the electrons alone, at long wavelengths; in size"}, "values": {"static permittivity": 21.4, "electronic permittivity": 4.51, "refractive index": 2.12, "birefringence": 0.0326}, "details": {"static permittivity": "a mean over directions, with 21.5 along a, 20.7 along b and 22 along c of the calculated Pnma cell", "electronic permittivity": "a mean over directions, with 4.52 along a, 4.44 along b and 4.58 along c of the calculated Pnma cell", "refractive index": "a mean over directions, with 2.13 along a, 2.11 along b and 2.14 along c of the calculated Pnma cell"}, "vCPU_hours": 1.3, "longest_run": "Our DFT code, PBE DFPT Γ-point phonons, permittivity and Born charges with their ground state (20 atoms, 54 k-points, 96-point k-mesh for the field's response in a reduced basis, spin-polarised): 4.9 min on 16 vCPUs (AMD EPYC)"}, {"method": "PBEsol", "program": "our DFT code", "relaxed_again_from": "r²SCAN", "calculation": "the dielectric response", "magnetic_order_of_its_ground_state": "antiferromagnetic", "qualified_as": {"static permittivity": "on the crystal relaxed again in that", "electronic permittivity": "on the crystal relaxed again in that", "refractive index": "of the electrons alone, at long wavelengths, on the crystal relaxed again in that", "birefringence": "of the electrons alone, at long wavelengths, on the crystal relaxed again in that; in size"}, "values": {"static permittivity": 19.9, "electronic permittivity": 4.57, "refractive index": 2.14, "birefringence": 0.0343}, "details": {"static permittivity": "a mean over directions, with 20.1 along a, 19.1 along b and 20.5 along c of the calculated Pnma cell", "electronic permittivity": "a mean over directions, with 4.57 along a, 4.5 along b and 4.64 along c of the calculated Pnma cell", "refractive index": "a mean over directions, with 2.14 along a, 2.12 along b and 2.15 along c of the calculated Pnma cell"}, "vCPU_hours": 3.0, "longest_run": "Our DFT code, PBEsol DFPT Γ-point phonons, permittivity and Born charges with their ground state (20 atoms, 54 k-points, 96-point k-mesh for the field's response in a reduced basis, spin-polarised): 7.3 min on 16 vCPUs (Intel Xeon)"}, {"method": "PBEsol", "program": "VASP 6.6.1", "relaxed_again_from": "r²SCAN", "calculation": "the dielectric response", "magnetic_order_of_its_ground_state": "antiferromagnetic", "qualified_as": {"static permittivity": "on the crystal relaxed again in that", "electronic permittivity": "on the crystal relaxed again in that", "refractive index": "of the electrons alone, at long wavelengths, on the crystal relaxed again in that", "birefringence": "of the electrons alone, at long wavelengths, on the crystal relaxed again in that; in size"}, "values": {"static permittivity": 19.8, "electronic permittivity": 4.58, "refractive index": 2.14, "birefringence": 0.0339}, "details": {"static permittivity": "a mean over directions, with 19.9 along a, 19 along b and 20.3 along c of the calculated Pnma cell", "electronic permittivity": "a mean over directions, with 4.58 along a, 4.5 along b and 4.65 along c of the calculated Pnma cell", "refractive index": "a mean over directions, with 2.14 along a, 2.12 along b and 2.16 along c of the calculated Pnma cell"}, "notes_on_the_results": {"notes": ["VASP calculated the response to a field by perturbation theory, and the vibrations at Γ from displacements in PBEsol, for the crystal as our DFT code relaxed it, in its magnetic order."]}}, {"method": "PBEsol", "program": "our DFT code", "structure_from": "PBEsol", "calculation": "the dielectric response", "magnetic_order_of_its_ground_state": "antiferromagnetic", "qualified_as": {"refractive index": "of the electrons alone, at long wavelengths", "birefringence": "of the electrons alone, at long wavelengths; in size"}, "values": {"static permittivity": 19.9, "electronic permittivity": 4.57, "refractive index": 2.14, "birefringence": 0.0345}, "details": {"static permittivity": "a mean over directions, with 20.1 along a, 19.2 along b and 20.5 along c of the calculated Pnma cell", "electronic permittivity": "a mean over directions, with 4.57 along a, 4.49 along b and 4.64 along c of the calculated Pnma cell", "refractive index": "a mean over directions, with 2.14 along a, 2.12 along b and 2.15 along c of the calculated Pnma cell"}, "vCPU_hours": 1.8, "longest_run": "Our DFT code, PBEsol DFPT Γ-point phonons, permittivity and Born charges with their ground state (20 atoms, 54 k-points, 96-point k-mesh for the field's response in a reduced basis, spin-polarised): 6.6 min on 16 vCPUs (AMD EPYC)"}, {"method": "revPBE", "program": "our DFT code", "structure_from": "revPBE", "calculation": "the dielectric response", "magnetic_order_of_its_ground_state": "antiferromagnetic", "qualified_as": {"refractive index": "of the electrons alone, at long wavelengths", "birefringence": "of the electrons alone, at long wavelengths; in size"}, "values": {"static permittivity": 22.4, "electronic permittivity": 4.49, "refractive index": 2.12, "birefringence": 0.0322}, "details": {"static permittivity": "a mean over directions, with 22.2 along a, 21.8 along b and 23.1 along c of the calculated Pnma cell", "electronic permittivity": "a mean over directions, with 4.49 along a, 4.42 along b and 4.56 along c of the calculated Pnma cell", "refractive index": "a mean over directions, with 2.12 along a, 2.1 along b and 2.14 along c of the calculated Pnma cell"}, "vCPU_hours": 2.2, "longest_run": "Our DFT code, revPBE DFPT Γ-point phonons, permittivity and Born charges with their ground state (20 atoms, 54 k-points, 96-point k-mesh for the field's response in a reduced basis, spin-polarised): 8.4 min on 16 vCPUs (Intel Xeon)"}, {"method": "RPBE", "program": "our DFT code", "structure_from": "RPBE", "calculation": "the dielectric response", "magnetic_order_of_its_ground_state": "antiferromagnetic", "qualified_as": {"refractive index": "of the electrons alone, at long wavelengths", "birefringence": "of the electrons alone, at long wavelengths; in size"}, "values": {"static permittivity": 22.8, "electronic permittivity": 4.48, "refractive index": 2.12, "birefringence": 0.0321}, "details": {"static permittivity": "a mean over directions, with 22.5 along a, 22.2 along b and 23.5 along c of the calculated Pnma cell", "electronic permittivity": "a mean over directions, with 4.48 along a, 4.41 along b and 4.55 along c of the calculated Pnma cell", "refractive index": "a mean over directions, with 2.12 along a, 2.1 along b and 2.13 along c of the calculated Pnma cell"}, "vCPU_hours": 1.0, "longest_run": "Our DFT code, RPBE DFPT Γ-point phonons, permittivity and Born charges with their ground state (20 atoms, 36 k-points, 144-point k-mesh for the field's response in a reduced basis, spin-polarised): 3.8 min on 16 vCPUs (AMD EPYC)"}], "GGAs with dispersion forces": [{"method": "PBE+D3", "program": "our DFT code", "structure_from": "PBE+D3", "calculation": "the dielectric response", "magnetic_order_of_its_ground_state": "antiferromagnetic", "qualified_as": {"refractive index": "of the electrons alone, at long wavelengths", "birefringence": "of the electrons alone, at long wavelengths; in size"}, "values": {"static permittivity": 20.2, "electronic permittivity": 4.52, "refractive index": 2.13, "birefringence": 0.0324}, "details": {"static permittivity": "a mean over directions, with 20.6 along a, 19.4 along b and 20.6 along c of the calculated Pnma cell", "electronic permittivity": "a mean over directions, with 4.52 along a, 4.46 along b and 4.59 along c of the calculated Pnma cell", "refractive index": "a mean over directions, with 2.13 along a, 2.11 along b and 2.14 along c of the calculated Pnma cell"}, "vCPU_hours": 1.2, "longest_run": "Our DFT code, PBE+D3 DFPT Γ-point phonons, permittivity and Born charges with their ground state (20 atoms, 54 k-points, 96-point k-mesh for the field's response in a reduced basis, spin-polarised): 4.3 min on 16 vCPUs (AMD EPYC)"}, {"method": "revPBE+D3", "program": "our DFT code", "structure_from": "revPBE+D3", "calculation": "the dielectric response", "magnetic_order_of_its_ground_state": "antiferromagnetic", "qualified_as": {"refractive index": "of the electrons alone, at long wavelengths", "birefringence": "of the electrons alone, at long wavelengths; in size"}, "values": {"static permittivity": 19.9, "electronic permittivity": 4.51, "refractive index": 2.12, "birefringence": 0.0331}, "details": {"static permittivity": "a mean over directions, with 20.4 along a, 19.1 along b and 20.1 along c of the calculated Pnma cell", "electronic permittivity": "a mean over directions, with 4.5 along a, 4.44 along b and 4.58 along c of the calculated Pnma cell", "refractive index": "a mean over directions, with 2.12 along a, 2.11 along b and 2.14 along c of the calculated Pnma cell"}, "vCPU_hours": 2.0, "longest_run": "Our DFT code, revPBE+D3 DFPT Γ-point phonons, permittivity and Born charges with their ground state (20 atoms, 54 k-points, 96-point k-mesh for the field's response in a reduced basis, spin-polarised): 7.4 min on 16 vCPUs (Intel Xeon)"}], "meta-GGAs": [{"method": "r²SCAN+D3, with HSE06's ε∞", "program": "our DFT code", "structure_from": "r²SCAN+D3", "calculation": "the dielectric response", "magnetic_order_of_its_ground_state": "antiferromagnetic", "values": {"static permittivity": 18.7}, "details": {"static permittivity": "a mean over directions, with 19.5 along a, 17.8 along b and 18.8 along c of the calculated Pnma cell"}, "vCPU_hours": 10.0, "longest_run": "Our DFT code, r²SCAN+D3 finite-difference Γ-point phonons with their ground state (20 atoms, 54 k-points, spin-polarised): 9.1 min on 16 vCPUs (Intel Xeon)", "time_is_shared_with": ["HSE06"]}, {"method": "r²SCAN+D4, with HSE06's ε∞", "program": "our DFT code", "structure_from": "r²SCAN+D4", "calculation": "the dielectric response", "magnetic_order_of_its_ground_state": "antiferromagnetic", "values": {"static permittivity": 18.8}, "details": {"static permittivity": "a mean over directions, with 19.5 along a, 18 along b and 19 along c of the calculated Pnma cell"}, "vCPU_hours": 9.2, "longest_run": "Our DFT code, HSE06 DFPT permittivity and Born charges with their ground state (20 atoms, 18 k-points, spin-polarised): 6.5 min on 16 vCPUs (AMD EPYC)", "time_is_shared_with": ["HSE06"]}, {"method": "r²SCAN+rVV10, with HSE06's ε∞", "program": "our DFT code", "structure_from": "r²SCAN+rVV10", "calculation": "the dielectric response", "magnetic_order_of_its_ground_state": "antiferromagnetic", "values": {"static permittivity": 18.7}, "details": {"static permittivity": "a mean over directions, with 19.4 along a, 17.8 along b and 18.8 along c of the calculated Pnma cell"}, "vCPU_hours": 11, "longest_run": "Our DFT code, r²SCAN+rVV10 finite-difference Γ-point phonons with their ground state (20 atoms, 54 k-points, spin-polarised): 15 min on 16 vCPUs (AMD EPYC)", "time_is_shared_with": ["HSE06"]}, {"method": "r²SCAN, with HSE06's ε∞", "program": "our DFT code", "structure_from": "r²SCAN", "calculation": "the dielectric response", "magnetic_order_of_its_ground_state": "antiferromagnetic", "values": {"static permittivity": 19.1}, "details": {"static permittivity": "a mean over directions, with 19.7 along a, 18.3 along b and 19.4 along c of the calculated Pnma cell"}, "vCPU_hours": 8.5, "longest_run": "Our DFT code, HSE06 DFPT permittivity and Born charges with their ground state (20 atoms, 18 k-points, spin-polarised): 5.0 min on 16 vCPUs (AMD EPYC)", "time_is_shared_with": ["HSE06"]}], "hybrid functionals": [{"method": "B3LYP", "program": "our DFT code", "structure_from": "B3LYP", "calculation": "the dielectric response", "magnetic_order_of_its_ground_state": "antiferromagnetic", "qualified_as": {"refractive index": "of the electrons alone, at long wavelengths", "birefringence": "of the electrons alone, at long wavelengths; in size"}, "values": {"static permittivity": 19.8, "electronic permittivity": 3.88, "refractive index": 1.97, "birefringence": 0.0258}, "details": {"static permittivity": "a mean over directions, with 19.7 along a, 19.3 along b and 20.3 along c of the calculated Pnma cell", "electronic permittivity": "a mean over directions, with 3.88 along a, 3.83 along b and 3.93 along c of the calculated Pnma cell", "refractive index": "a mean over directions, with 1.97 along a, 1.96 along b and 1.98 along c of the calculated Pnma cell"}, "vCPU_hours": 16, "longest_run": "Our DFT code, B3LYP DFPT Γ-point phonons with their ground state (20 atoms, 24 k-points, spin-polarised): 25 min on 32 vCPUs (AMD EPYC)"}, {"method": "HSE06", "program": "our DFT code", "structure_from": "r²SCAN", "calculation": "the dielectric response", "magnetic_order_of_its_ground_state": "antiferromagnetic", "qualified_as": {"electronic permittivity": "on the structure from r²SCAN", "refractive index": "on the structure from r²SCAN, of the electrons alone, at long wavelengths", "birefringence": "on the structure from r²SCAN, of the electrons alone, at long wavelengths; in size"}, "values": {"electronic permittivity": 3.92, "refractive index": 1.98, "birefringence": 0.0278}, "details": {"electronic permittivity": "a mean over directions, with 3.92 along a, 3.87 along b and 3.98 along c of the calculated Pnma cell", "refractive index": "a mean over directions, with 1.98 along a, 1.97 along b and 1.99 along c of the calculated Pnma cell"}, "vCPU_hours": 1.7, "longest_run": "Our DFT code, HSE06 DFPT permittivity and Born charges with their ground state (20 atoms, 18 k-points, spin-polarised): 5.0 min on 16 vCPUs (AMD EPYC)", "time_is_shared_with": ["r²SCAN, with HSE06's ε∞"]}, {"method": "HSE06", "program": "our DFT code", "structure_from": "HSE06", "calculation": "the dielectric response", "magnetic_order_of_its_ground_state": "antiferromagnetic", "qualified_as": {"refractive index": "of the electrons alone, at long wavelengths", "birefringence": "of the electrons alone, at long wavelengths; in size"}, "values": {"static permittivity": 18.7, "electronic permittivity": 3.91, "refractive index": 1.98, "birefringence": 0.027}, "details": {"static permittivity": "a mean over directions, with 18.9 along a, 18.2 along b and 19.1 along c of the calculated Pnma cell", "electronic permittivity": "a mean over directions, with 3.91 along a, 3.86 along b and 3.97 along c of the calculated Pnma cell", "refractive index": "a mean over directions, with 1.98 along a, 1.96 along b and 1.99 along c of the calculated Pnma cell"}, "vCPU_hours": 14, "longest_run": "Our DFT code, HSE06 DFPT Γ-point phonons with their ground state (20 atoms, 24 k-points, spin-polarised): 23 min on 32 vCPUs (AMD EPYC)"}, {"method": "HSE06", "program": "our DFT code", "structure_from": "r²SCAN+rVV10", "calculation": "the dielectric response", "magnetic_order_of_its_ground_state": "antiferromagnetic", "qualified_as": {"electronic permittivity": "on the structure from r²SCAN+rVV10", "refractive index": "on the structure from r²SCAN+rVV10, of the electrons alone, at long wavelengths", "birefringence": "on the structure from r²SCAN+rVV10, of the electrons alone, at long wavelengths; in size"}, "values": {"electronic permittivity": 3.93, "refractive index": 1.98, "birefringence": 0.0282}, "details": {"electronic permittivity": "a mean over directions, with 3.93 along a, 3.87 along b and 3.99 along c of the calculated Pnma cell", "refractive index": "a mean over directions, with 1.98 along a, 1.97 along b and 2 along c of the calculated Pnma cell"}, "vCPU_hours": 1.8, "longest_run": "Our DFT code, HSE06 DFPT permittivity and Born charges with their ground state (20 atoms, 18 k-points, spin-polarised): 4.9 min on 16 vCPUs (AMD EPYC)", "time_is_shared_with": ["r²SCAN+rVV10, with HSE06's ε∞"]}, {"method": "HSE06", "program": "our DFT code", "structure_from": "r²SCAN+D3", "calculation": "the dielectric response", "magnetic_order_of_its_ground_state": "antiferromagnetic", "qualified_as": {"electronic permittivity": "on the structure from r²SCAN+D3", "refractive index": "on the structure from r²SCAN+D3, of the electrons alone, at long wavelengths", "birefringence": "on the structure from r²SCAN+D3, of the electrons alone, at long wavelengths; in size"}, "values": {"electronic permittivity": 3.93, "refractive index": 1.98, "birefringence": 0.0286}, "details": {"electronic permittivity": "a mean over directions, with 3.93 along a, 3.87 along b and 3.99 along c of the calculated Pnma cell", "refractive index": "a mean over directions, with 1.98 along a, 1.97 along b and 2 along c of the calculated Pnma cell"}, "vCPU_hours": 2.4, "longest_run": "Our DFT code, HSE06 DFPT permittivity and Born charges with their ground state (20 atoms, 18 k-points, spin-polarised): 6.5 min on 16 vCPUs (AMD EPYC)", "time_is_shared_with": ["r²SCAN+D3, with HSE06's ε∞"]}, {"method": "HSE06", "program": "our DFT code", "structure_from": "r²SCAN+D4", "calculation": "the dielectric response", "magnetic_order_of_its_ground_state": "antiferromagnetic", "qualified_as": {"electronic permittivity": "on the structure from r²SCAN+D4", "refractive index": "on the structure from r²SCAN+D4, of the electrons alone, at long wavelengths", "birefringence": "on the structure from r²SCAN+D4, of the electrons alone, at long wavelengths; in size"}, "values": {"electronic permittivity": 3.93, "refractive index": 1.98, "birefringence": 0.0282}, "details": {"electronic permittivity": "a mean over directions, with 3.92 along a, 3.87 along b and 3.98 along c of the calculated Pnma cell", "refractive index": "a mean over directions, with 1.98 along a, 1.97 along b and 2 along c of the calculated Pnma cell"}, "vCPU_hours": 2.4, "longest_run": "Our DFT code, HSE06 DFPT permittivity and Born charges with their ground state (20 atoms, 18 k-points, spin-polarised): 6.5 min on 16 vCPUs (AMD EPYC)", "time_is_shared_with": ["r²SCAN+D4, with HSE06's ε∞"]}, {"method": "HSE06+D3", "program": "our DFT code", "structure_from": "HSE06+D3", "calculation": "the dielectric response", "magnetic_order_of_its_ground_state": "antiferromagnetic", "qualified_as": {"refractive index": "of the electrons alone, at long wavelengths", "birefringence": "of the electrons alone, at long wavelengths; in size"}, "values": {"static permittivity": 17.6, "electronic permittivity": 3.93, "refractive index": 1.98, "birefringence": 0.0281}, "details": {"static permittivity": "a mean over directions, with 18.3 along a, 16.9 along b and 17.6 along c of the calculated Pnma cell", "electronic permittivity": "a mean over directions, with 3.93 along a, 3.88 along b and 3.99 along c of the calculated Pnma cell", "refractive index": "a mean over directions, with 1.98 along a, 1.97 along b and 2 along c of the calculated Pnma cell"}, "vCPU_hours": 16, "longest_run": "Our DFT code, HSE06+D3 DFPT Γ-point phonons with their ground state (20 atoms, 24 k-points, spin-polarised): 52 min on 16 vCPUs (AMD EPYC)"}, {"method": "HSEsol", "program": "our DFT code", "structure_from": "HSEsol", "calculation": "the dielectric response", "magnetic_order_of_its_ground_state": "antiferromagnetic", "qualified_as": {"refractive index": "of the electrons alone, at long wavelengths", "birefringence": "of the electrons alone, at long wavelengths; in size"}, "values": {"static permittivity": 17.8, "electronic permittivity": 3.95, "refractive index": 1.99, "birefringence": 0.0281}, "details": {"static permittivity": "a mean over directions, with 18.1 along a, 17.2 along b and 18.1 along c of the calculated Pnma cell", "electronic permittivity": "a mean over directions, with 3.95 along a, 3.89 along b and 4 along c of the calculated Pnma cell", "refractive index": "a mean over directions, with 1.99 along a, 1.97 along b and 2 along c of the calculated Pnma cell"}, "vCPU_hours": 12, "longest_run": "Our DFT code, HSEsol DFPT Γ-point phonons with their ground state (20 atoms, 24 k-points, spin-polarised): 36 min on 16 vCPUs (AMD EPYC)"}, {"method": "PBE0", "program": "our DFT code", "structure_from": "PBE0", "calculation": "the dielectric response", "magnetic_order_of_its_ground_state": "antiferromagnetic", "qualified_as": {"refractive index": "of the electrons alone, at long wavelengths", "birefringence": "of the electrons alone, at long wavelengths; in size"}, "values": {"static permittivity": 18.7, "electronic permittivity": 3.9, "refractive index": 1.97, "birefringence": 0.0267}, "details": {"static permittivity": "a mean over directions, with 18.9 along a, 18.1 along b and 19 along c of the calculated Pnma cell", "electronic permittivity": "a mean over directions, with 3.9 along a, 3.85 along b and 3.95 along c of the calculated Pnma cell", "refractive index": "a mean over directions, with 1.98 along a, 1.96 along b and 1.99 along c of the calculated Pnma cell"}, "vCPU_hours": 13, "longest_run": "Our DFT code, PBE0 DFPT Γ-point phonons with their ground state (20 atoms, 24 k-points, spin-polarised): 21 min on 32 vCPUs (AMD EPYC)"}]}, "without_a_value": [{"methods": ["the dielectric response, on r²SCANh in our DFT code"], "why": "It ran, and gave no value of this that we count. Its report says: A magnet's response isn't set up here in r²SCANh."}, {"methods": ["the dielectric response, on r²SCAN0 in our DFT code"], "why": "It ran, and gave no value of this that we count. Its report says: A magnet's response isn't set up here in r²SCAN0."}]}